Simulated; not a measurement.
{"formula": "RbMg4BiSb2", "space_group": "P4/mmm", "property": "Mössbauer parameters", "of": {"nucleus": "121Sb"}, "method": {"name": "r²SCAN+rVV10", "program": "dft", "known_error": "In our tests its isomer shifts missed 16 measured ones by 0.5 mm/s on average, and its quadrupole couplings missed 83 measured ones of various elements, three of them Sb's, by 10% in the median."}, "notes": ["The parameters are for atoms at rest. Velocities are for the γ ray of 37.13 keV. The coupling is eQVzz, for the ground level's tabulated quadrupole moment Q of −543 mb (Stone, IAEA, INDC(NDS)-0833, 2021).", "The isomer shift is against InSb, from the density at the nucleus by a straight line that is fitted to the measured shifts of 16 sites. In our tests that line put InSb itself at +0.47 mm/s, and not at zero. How well it ranks similar crystals hasn't been tested.", "Spin–orbit coupling is left out, which can move the gradients at and beside Bi and Sb. In our tests it moved some heavy elements' by next to nothing, and Bi's in Bi₂Se₃ by over half.", "The remaining notes are on the crystal's structure and ground state.", "Without spin–orbit coupling, the gap in r²SCAN+rVV10 of a compound of Pb, Bi or Po can be far wider than the real one, as it is in PbTe and Bi₂Te₃.", "With spin–orbit coupling a gap in r²SCAN+rVV10 is usually too narrow, so it needn't be nearer the real one than the gap without."], "structure": {"cell": {"a": 4.726, "c": 11.241}, "sites": [["Rb", "1a", 0, 0, 0], ["Mg", "4i", 0, 0.5, 0.3332], ["Bi", "1b", 0, 0, 0.5], ["Sb", "2h", 0.5, 0.5, 0.1963]], "relaxed_in": "r²SCAN+rVV10", "starting_structure": "a calculated one from the Open Quantum Materials Database"}, "values": {"sites": {"Sb": {"isomer_shift_mm_per_s": 0.58, "quadrupole_coupling_mm_per_s": 0.31, "Vzz_1e21_V_per_m2": -0.71, "asymmetry": 0, "Vzz_axis": "along c"}}}, "ground_state": {"method": "r²SCAN+rVV10", "program": "dft", "energy_above_hull_meV_per_atom": 19, "magnetic_order": "none"}, "notes_on_the_results": {"notes": ["By Löwdin's projections, Sb's valence shell holds 1.81 s and 4.77 p electrons, of which the p orbital along the axis of Vzz holds 1.61 electrons, and the two across it 1.58 each on average. These counts move charge from anions to cations, so they compare only between sites with like neighbours, and to about 0.03 electron. In our tests an imbalance of under 0.2 electron followed the gradient poorly. In a few test crystals an s electron was worth about −19 mm/s of shift, and a p electron +1."]}, "run_times": {"this_property": ["r²SCAN+rVV10 single point with electric field gradients (8 atoms, 144 k-points): 12 s on 4 vCPUs (AMD EPYC).", "r²SCAN+rVV10 single point (8 atoms, 144 k-points): 17 s on 4 vCPUs (AMD EPYC).", "Together these used 1.9 vCPU-minutes."]}}